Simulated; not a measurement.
{"formula": "Li3NbSe4", "space_group": "Pmn2_1", "property": "relaxed structure and formation energy", "method": {"name": "r²SCAN+rVV10", "program": "dft"}, "notes": ["A learned potential took the relaxation's first steps, and DFT finished it. No distortion of lower symmetry was looked for, except any that an order of spins or orbitals brings, so the crystal may be unstable against one.", "The hull is built from a list of measured and predicted phases of these elements, in the same method. Most of those were relaxed by a learned potential and then loosely by DFT, which in a few left the potential's cell as it was.", "In our tests the cohesive energies of 22 transition metals missed by 0.4 eV per atom on average, and a compound carries its elements' errors in proportion.", "A label such as Li1 counts that element's sites, in the structure's order.", "The formation energy is relative to bcc Li, bcc Nb and trigonal Se.", "The gap in r²SCAN+rVV10 is typically 20 to 30% too narrow, by our tests."], "structure": {"cell": {"a": 8.271, "b": 7.178, "c": 6.683}, "sites": [["Li", "2a", 0, 0.1556, 0], ["Li", "4b", 0.2461, 0.3272, 0.4938], ["Nb", "2a", 0, 0.8259, 0.4949], ["Se", "2a", 0, 0.1423, 0.6123], ["Se", "2a", 0, 0.8231, 0.1362], ["Se", "4b", 0.24, 0.6687, 0.6094]], "relaxed_in": "r²SCAN+rVV10", "before_relaxation": {"source": "a calculated one from the Alexandria database", "space_group": "Pmn2_1", "cell": {"a": 8.374, "b": 7.29, "c": 6.783}, "sites": [["Li", "2a", 0, 0.1542, 0], ["Li", "4b", 0.2464, 0.3269, 0.4923], ["Nb", "2a", 0, 0.8257, 0.4941], ["Se", "2a", 0, 0.1399, 0.6115], ["Se", "2a", 0, 0.8232, 0.1375], ["Se", "4b", 0.239, 0.669, 0.6078]]}}, "values": {"formation_energy_eV_per_atom": -1.131, "energy_above_hull_meV_per_atom": 59, "cohesive_energy_eV_per_atom": 3.94, "band_gap_eV": 2.29, "gap_is_direct": false, "least_direct_gap_eV": 2.4, "density_g_per_cm3": 3.6, "volume_Å3_per_atom": 24.8, "magnetic_order": "none", "dimensions_of_bonding": 3, "is_polar": true, "nearest_neighbours_Å": {"Nb–Se": 2.4, "Li–Se": 2.55}, "neighbours": {"Li1": "4 Se (1 at 2.55, 1 at 2.59 and 2 at 2.60 Å) [LiSe₄ tetrahedron]", "Li2": "4 Se (1 at 2.55, 1 at 2.56 and 2 at 2.57 Å) [LiSe₄ tetrahedron]", "Nb": "4 Se (2 at 2.40 and 2 at 2.41 Å) [NbSe₄ tetrahedron]", "Se1": "1 Nb at 2.40 Å and 3 Li (2 at 2.56 and 1 at 2.59 Å)", "Se2": "1 Nb at 2.40 Å and 3 Li at 2.55 Å", "Se3": "1 Nb at 2.41 Å and 3 Li (2 at 2.57 and 1 at 2.60 Å)"}, "lowest_mixture_of_other_formulas": [{"formula": "Li2Se", "space_group": "Fm-3m", "share_of_atoms": 0.517, "formation_energy_eV_per_atom": -1.42, "structure_is_from": "the Materials Project"}, {"formula": "NbSe3", "space_group": "P2_1/m", "share_of_atoms": 0.311, "formation_energy_eV_per_atom": -0.801, "structure_is_from": "the Materials Project"}, {"formula": "Li9Nb14Se28", "space_group": "P-1", "share_of_atoms": 0.172, "formation_energy_eV_per_atom": -1.204, "structure_is_by_analogy": true}], "energy_above_that_mixture_meV_per_atom": 59}, "notes_on_the_results": {"notes": ["Through its 4 Se, each Li shares corners with 8 Li (Li–Se–Li 104 to 111°) and 4 Nb. Through its 4 Se, Nb shares corners with 12 Li.", "Another structure of this formula, one from Alexandria in space group P-43m, lies 15 meV per atom above the crystal.", "No moments survive from a start with parallel spins.", "The band gap is indirect, from the zone-boundary point k = (0, 0.5, 0) to the zone-boundary point k = (0.5, 0, 0.5). The least direct gap lies at the zone-boundary point k = (0, 0.5, 0). Here k is in the reciprocal axes of the conventional cell."], "on_the_method": {"known_error": "On compounds with a large volume per atom in our tests, it missed measured formation enthalpies by 0.06 eV per atom and volumes by 1.7% on average. Its competing phases and elements may have used any of our builds. Put on one zero, their energies agreed within 0.13 meV per atom in nine of ten, but about one magnetic run in fifty ended in another state."}}, "run_times": {"relaxation_and_ground_state": ["The learned potential PET-MAD, first guess at the structure, which DFT may not use (16 atoms): 12 s on 4 vCPUs (AMD EPYC).", "r²SCAN+rVV10 single point, 2 runs (16 atoms): 21 s (24 k-points, spin-polarised) and 41 s (96 k-points) on 4 vCPUs (Intel Xeon).", "r²SCAN+rVV10 relaxation (16 atoms, 24 k-points, 5 steps): 7 s on 16 vCPUs (Intel Xeon).", "r²SCAN+rVV10 single point with band energies, 3 runs (16 atoms, 36 k-points): from 15 s (bands at 19 k-points) to 34 s (bands at 73 k-points) on 16 vCPUs (Intel Xeon), summing to 76 s.", "Together these used 27 vCPU-minutes."]}}